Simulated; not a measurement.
{"formula": "KLi2NpBr6", "space_group": "R3", "property": "relaxed structure and formation energy", "method": {"name": "r²SCAN+rVV10", "program": "dft", "known_error": "On compounds of Pa to Cm in our tests, with or without rVV10, it missed over 50 measured formation enthalpies by 0.07 to 0.08 eV per atom and 147 volumes by 2.2% on average."}, "notes": ["A learned potential took the relaxation's first steps, and DFT finished it. No distortion of lower symmetry was looked for, except any that an order of spins or orbitals brings, so the crystal may be unstable against one.", "The values with spin–orbit coupling rest on a further run, with no atom moved and the spins started along c. All the others leave it out. With Pa to Cm we haven't tested the coupling's effect on the formation energy against measurement, and it can differ much between functionals and between programs.", "The hull is built from a list of measured and predicted phases of these elements, in the same method. Most of those were relaxed by a learned potential and then loosely by DFT, which in a few left the potential's cell as it was.", "In our tests the cohesive energies of Th to Cm missed by up to 1 eV per atom.", "A label such as Li1 counts that element's sites, in the structure's order.", "The formation energy is relative to bcc K, bcc Li, α-Np and solid Br₂.", "Our list of phases has no other structure of this formula, so none was compared.", "A partly filled 5f shell has several states in r²SCAN, and a calculation can end in one that is up to 0.1 eV per atom above the lowest, with another gap and another ranking of the magnetic orders.", "The moments on neptunium are the spins alone, without the orbital moment, which opposes the spin and is usually as large or larger. The real moments on neptunium, and their order, may be quite different, or they may vanish.", "Neptunium has no stable isotope, so this crystal is radioactive.", "r²SCAN+rVV10 can choose the wrong magnetic order, or give one to a crystal that really has none."], "caution": "Some of these results are doubtful; see the notes after them.", "values": {"formation_energy_eV_per_atom": -1.826, "energy_above_hull_meV_per_atom": 61, "cohesive_energy_eV_per_atom": 3.62, "band_gap_eV": 1.97, "gap_is_direct": true, "least_direct_gap_eV": 1.97, "density_g_per_cm3": 4.36, "volume_Å3_per_atom": 29.28, "magnetic_order": "ferromagnetic", "kind_of_order_is_decided_in_this_method": false, "net_moment_μB_per_formula_unit": 4.0, "formation_energy_with_spin_orbit_eV_per_atom": -1.8, "band_gap_with_spin_orbit_eV": 1.9, "dimensions_of_bonding": 3, "is_polar": true, "nearest_neighbours_Å": {"Li–Br": 2.67, "Np–Br": 2.91, "K–Br": 3.14}, "neighbours": {"K": "6 Br (3 at 3.14 and 3 at 3.34 Å) [KBr₆ octahedron, angles 74 to 113°]", "Li1": "6 Br (3 at 2.67 and 3 at 2.86 Å) [LiBr₆ octahedron, angles 85 to 96°]", "Li2": "6 Br (3 at 2.72 and 3 at 2.82 Å) [LiBr₆ octahedron, angles 82 to 96°]", "Np": "6 Br at 2.91 Å [NpBr₆ octahedron, angles 79 to 104°]", "Br1": "2 Li at 2.72 and 2.86 Å, 1 Np at 2.91 Å and 1 K at 3.34 Å", "Br2": "2 Li at 2.67 and 2.82 Å, 1 Np at 2.91 Å and 1 K at 3.14 Å"}, "shortest_distances_of_other_pairs_Å": {"Li–Np": 3.81}, "lowest_mixture_of_other_formulas": [{"formula": "LiBr", "space_group": "Fm-3m", "share_of_atoms": 0.4, "formation_energy_eV_per_atom": -1.736, "structure_is_from": "the Materials Project"}, {"formula": "K2NpBr5", "space_group": "Pnma", "share_of_atoms": 0.4, "formation_energy_eV_per_atom": -2.006, "structure_is_by_analogy": true}, {"formula": "NpBr3", "space_group": "P6_3/m", "share_of_atoms": 0.2, "formation_energy_eV_per_atom": -1.952, "structure_is_from": "the Materials Project"}], "energy_above_that_mixture_meV_per_atom": 61}, "structure": {"cell": {"a": 7.234, "c": 19.383}, "sites": [["K", "3a", 0, 0, 0], ["Li", "3a", 0, 0, 0.2118], ["Li", "3a", 0, 0, 0.7169], ["Np", "3a", 0, 0, 0.5205], ["Br", "9b", -0.0001, 0.3646, 0.4576], ["Br", "9b", 0.0868, 0.7481, 0.2891]], "relaxed_in": "r²SCAN+rVV10", "before_relaxation": {"source": "a calculated one from the Alexandria database", "space_group": "R3", "cell": {"a": 7.341, "c": 20.049}, "sites": [["K", "3a", 0, 0, 0], ["Li", "3a", 0, 0, 0.2099], ["Li", "3a", 0, 0, 0.7141], ["Np", "3a", 0, 0, 0.5186], ["Br", "9b", 0.0022, 0.3549, 0.453], ["Br", "9b", 0.0856, 0.7439, 0.2826]]}}, "notes_on_the_results": {"notes": ["Through its 6 Br, Li1 shares edges with 3 Np, and corners with 6 Li (Li–Br–Li 139 to 154°). Through its 6 Br, Li2 shares a face with 1 Np, and corners with 6 Li (Li–Br–Li 139 to 154°) and 3 Np. Through its 6 Br, Np shares a face with 1 Li, edges with 3 Li, and corners with 3 Li. That count leaves out K.", "The magnetic order is undecided, since the lowest states are too close to rank with confidence.", "The band gap is direct, at Γ. Both edges of the gap belong to the majority spin. The conduction bands are as low at the zone-boundary point k = (0, 0.5, 1), to within 0.01 eV. r²SCAN puts the filled 5f levels of neptunium too high and the empty ones too low, so the real gap may be much wider than r²SCAN's, as it was by 1.5 to 2 eV in our tests of three dioxides. Here k is in the reciprocal axes of the conventional cell."]}, "run_times": {"relaxation_and_ground_state": ["The learned potential PET-OMat, first guess at the structure, which DFT may not use (10 atoms): 10 s on 4 vCPUs (AMD EPYC).", "r²SCAN+rVV10 single point, 3 runs (10 atoms, spin-polarised): from 19 s (50 k-points, light settings) to 1.7 min (50 k-points) on 4 vCPUs (AMD EPYC), summing to 2.4 min.", "r²SCAN+rVV10 single point, 10 runs (spin-polarised): from 67 s (20 atoms, 32 k-points, light settings) to 35 min (40 atoms, 64 k-points) on 16 vCPUs, summing to 68 min.", "r²SCAN+rVV10 single point (40 atoms, 40 k-points, spin-polarised): 20 min on 32 vCPUs (Intel Xeon).", "r²SCAN+rVV10 relaxation (10 atoms, 50 k-points, spin-polarised, 9 steps): 5.5 min on 16 vCPUs (Intel Xeon).", "r²SCAN+rVV10 single point with band energies, 2 runs (10 atoms, 256 k-points, spin-polarised): 2.1 min (bands at 42 k-points) and 2.5 min (bands at 45 k-points) on 16 vCPUs (Intel Xeon).", "r²SCAN+rVV10 single point with band energies (10 atoms, 25 k-points, bands at 16 k-points, spin-polarised): 78 s on 4 vCPUs (AMD EPYC).", "r²SCAN+rVV10+SOC single point with band energies (10 atoms, 25 k-points, bands at 16 k-points): 91 s on 16 vCPUs (Intel Xeon).", "Together these used 32 vCPU-hours."]}}